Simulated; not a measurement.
{"formula": "HgCr2S4", "space_group": "Fd-3m", "property": "the electronic and static permittivities, Born charges and optical vibrations at Γ", "method": {"name": "the dielectric response, starting from the crystal as relaxed in PBE+U (U = 2.8 eV on Cr)", "program": "our DFT code", "run_in": "PBE+U", "as_run": ["Our DFT code calculated the response to a field and the vibrations at Γ by perturbation theory in PBE+U, for the relaxed crystal, in its magnetic order. The k-mesh may be coarse for the vibrations. It wasn't refined further, since a small error in their forces would change the static permittivity by under 4%."], "by_quantity": ["birefringence: PBE+U, of the electrons alone, at long wavelengths; in size", "refractive index: PBE+U, of the electrons alone, at long wavelengths"], "in_general": "Perturbation theory gives the electronic permittivity and, except in most magnets, the Born charges. Where it can't take the ground state's functional, another stands in. Harmonic vibrations give the ions' part. Against measurements, r²SCAN's electronic permittivity was typically 5% off (HSE06's 2%), at worst 31% high or 66% low, and the top frequency 3%. Across 120 crystals, r²SCAN's static permittivity was typically 4% off below 20, and 21% above. Our DFT code gives the electrons' response and force constants. A repeat uses VASP. Our own scripts take slopes where runs give only forces or Berry phases, impose symmetry and sum rules, find the modes, and apply Gonze and Lee's formulas.", "caveats": ["In our tests r²SCAN's ε∞ was 7% above measurement in GaAs, but 29% in Cu₂O, whose band edge has d states."]}, "caution": "Some of these results are doubtful; see the notes after them.", "values": {"electronic_permittivity": 10.91, "static_permittivity": 15.0, "refractive_index": 3.303, "birefringence": 0, "lowest_optical_vibration_at_Γ_in_cm⁻¹": 61, "highest_vibration_at_Γ_without_the_longitudinal_shift_in_cm⁻¹": 353, "highest_vibration_at_Γ_with_the_longitudinal_shift_in_cm⁻¹": 357}, "structure": {"origin_choice": 2, "cell": {"a": 10.41}, "sites": [["Hg", "8a", 0.125, 0.125, 0.125], ["Cr", "16d", 0.5, 0.5, 0.5], ["S", "32e", 0.2662, 0.2662, 0.2662]], "relaxed_in": "PBE+U (U = 2.8 eV on Cr)", "starting_structure": "a calculated one from the Materials Project"}, "notes_on_the_results": {"notes": ["Our DFT code calculated the response to a field and the vibrations at Γ by perturbation theory in PBE+U, for the relaxed crystal, in its magnetic order. The k-mesh may be coarse for the vibrations. It wasn't refined further, since a small error in their forces would change the static permittivity by under 4%.", "Electronic permittivity ε∞, with the ions held: 10.91. Well below the gap and above the vibrations, the mean gives a refractive index of 3.303. In PBE+U, whose gaps are usually too narrow, the least direct gap is only 0.63 eV, so the index and the figures that follow from it may be too large. In our tests r²SCAN's ε∞ was 7% above measurement in GaAs, but 29% in Cu₂O, whose band edge has d states.", "Born charges in e, as means over directions: Hg +2.73, Cr +1.93 (principal values +1.25, +1.25 and +3.29), S −1.65.", "Static permittivity, with the ions free and the cell held: 15.0. Of the 4.09 that the ions add to the mean, 2.22 comes from the vibration at 70 cm⁻¹ (kinetic energy 48% Hg, 27% S and 25% Cr) and 1.29 from that at 321 cm⁻¹ (52% Cr and 48% S). The polar vibrations' mean frequency, weighted by what each adds and taken over inverse squares, is 93 cm⁻¹.", "Optical vibrations at Γ, without the longitudinal shift, in cm⁻¹: 61 (×3), 70* (×3), 125 (×3), 198 (×2), 219* (×3), 225 (×3), 240 (×2), 250 (×3), 287 (×2), 289, 295 (×3), 306 (×3), 321* (×3), 346* (×3), 352, 353. Those marked * are infrared-active. The lowest one's kinetic energy is 97% Hg, and the highest one's 79% S and 21% Cr. With the field that a long polar wave brings, the highest frequency in any direction is 357 cm⁻¹, and that vibration's kinetic energy is 58% S and 41% Cr."], "on_the_method": {"caveats": ["In PBE+U, whose gaps are usually too narrow, the least direct gap is only 0.63 eV, so the index and the figures that follow from it may be too large."]}}, "run_times": {"this_calculation": ["Our DFT code, PBE+U DFPT Γ-point phonons, permittivity and Born charges with their ground state (14 atoms, 5×5×5 k-mesh, 10×10×10 k-mesh for the field's response in a reduced basis, spin-polarised): 3.5 min on 16 vCPUs (AMD EPYC)."]}}